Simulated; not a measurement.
{"formula": "Zn7Ga", "space_group": "I4/mmm", "property": "optical response and colour of a metal", "method": {"name": "r²SCAN", "program": "dft", "known_error": "In our tests on 21 metals, its reflectance near 633 nm missed the measured one by 4 percentage points in the median, but by 19 to 28 in copper, TiN and AuAl₂, and in an earlier test by 38 in VN."}, "notes": ["The spectrum is that of independent particles, without local fields or spin–orbit coupling. The free electrons' damping isn't calculated, but taken as 0.1 eV. The transitions between bands are smeared by 0.1 eV, and their lifetimes, which would smooth peaks and dips, are left out.", "A reflectance is a flat surface's at normal incidence, and the colour is that of its mirror reflection in daylight. They and ε are means over polarisations. The film is free-standing and has that mean ε, and the sunlight is AM1.5G. The sphere is far smaller than the wavelength, and a value for a range is a mean over photon energy. The dip is the lowest clear local minimum from 390 to 750 nm, and its place is only rough.", "The lowest plasmon is taken as the first energy at which ε₁ rises through zero with an ε₂ under 2, or under 5 if that zero is sharp. The strongest peak of energy loss can lie far higher. Over 8 eV ε₁ often grazes zero, so the plasmon can be many eV wide, and another zero could have counted. Its energy hasn't been tested against measurement."], "values": {"unscreened_plasma_energy_of_free_electrons_eV": 11.1, "least_unscreened_plasma_energy_over_polarisations_eV": 10.99, "polarisation_of_plasmon_and_onset": "none, as they are those of the mean ε", "lowest_plasmon_eV": 12.53, "interband_onset_eV": null, "reflectance_percent": {"450 nm": 77, "550 nm": 87, "633 nm": 94, "650 nm": 95}, "permittivity_at_633_nm": {"ε1": -35, "ε2": 6.3}, "dip_in_reflectance": {"wavelength_nm": 480, "reflectance_percent": 75}, "interband_ε2": {"0.5 eV": 155, "0.75 eV": 44, "1 eV": 18, "1.25 eV": 9.9, "1.5 eV": 6.1, "2 eV": 4.7, "3 eV": 10, "5 eV": 1.6}, "plasmonic_quality_−ε1/ε2_at_633_nm": 5.5, "colour_CIELAB": {"L*": 95, "a*": 4, "b*": 7, "C*": 8}, "sunlight_absorbed_by_an_opaque_piece_percent": 8, "daylight_through_a_10_nm_film_percent": 23, "width_of_hyperbolic_range_eV": 0.0, "absorption_of_a_small_sphere_in_water_um2_per_um3": {"400 to 700 nm": 6.4, "700 to 1350 nm": 0.31}, "mean_interband_ε2_from_800_to_2500_nm": 34}, "structure": {"cell": {"a": 3.888, "c": 15.565}, "sites": [["Zn", "2a", 0, 0, 0], ["Zn", "4e", 0, 0, 0.2498], ["Zn", "8g", 0, 0.5, 0.128], ["Ga", "2b", 0, 0, 0.5]], "relaxed_in": "r²SCAN", "starting_structure": "a calculated one from the Alexandria database"}, "ground_state": {"method": "r²SCAN", "program": "dft", "energy_above_hull_meV_per_atom": 47, "magnetic_order": "none"}, "notes_on_the_results": {"notes": ["The free electrons' plasma energy is 11.10 eV (11.2 across c and 11.0 along c). With the transitions between bands, the lowest plasmon lies at 12.53 eV, where the mean ε₁ rises through zero and ε₂, with the free electrons' part, is 0.68.", "Up to 8 eV, the mean ε₂ of the transitions between bands has a local peak of 15 at 2.7 eV. It is already over 1 at 0.3 eV, the lowest energy that is looked at, so no onset is given. A clear window, in which it stays under 1 just above the plasmon, is looked for only where the plasmon lies under 5 eV.", "Between 0.5 and 5 eV, a small sphere of it in water absorbs with its most prominent peak at 2.60 eV, where its cross-section for each volume is 11 μm² per μm³ and ε is −16 + 14i for the polarisation that absorbs most. By 5 eV that cross-section has risen further, to 53. The sphere's plasmon needs ε₁ near −3.5 and a small ε₂."]}, "run_times": {"this_property": ["r²SCAN single point with independent-particle optics (8 atoms, 512 k-points, 89 bands, k·p interpolation between the k-points): 57 s on 4 vCPUs (AMD EPYC)."]}}